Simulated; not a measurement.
{"property": "core-level binding energies and their shifts (XPS)", "surface": "hydroxylated monoclinic HfO₂(-111), with 2.3 terminal OH, 2.3 bridging OH and 2.3 H₂O per nm²", "species": "What this step leaves on the surface.", "step": "First ligand exchange, on hydroxylated monoclinic HfO₂(-111), with 2.3 terminal OH, 2.3 bridging OH and 2.3 H₂O per nm²: SiH₃(NiPr₂) binds at O–H and loses NiPr₂ as HNiPr₂", "equation": "O–H* + SiH₃(NiPr₂) → O–SiH₃* + HNiPr₂", "notation": "A star marks what is bound to the surface. NiPr₂ is diisopropylamido.", "molecules": ["SiH₃(NiPr₂), (diisopropylamino)silane (DIPAS)", "HNiPr₂, diisopropylamine"], "structure_from": "r²SCAN+rVV10 in our DFT code relaxed it, after a search with a learned potential. In that functional the step's energy is -1.01 eV, where a negative one is downhill. That doesn't show that the step occurs, and the product may have lower forms.", "series": ["Core levels after a step on several surfaces: SiH₃(NiPr₂) binds at X–H and loses NiPr₂ as HNiPr₂, changing the surface"], "slab": "The slab was cut from the bulk crystal, with 3 trilayers, of which the lowest is held. Water was partly split on it, at places that were sought with the learned potential PET-MAD and ranked in r²SCAN+rVV10. Its back has the same ending, which is held too. Here its cell has 84 O, 36 Hf, 26 H and Si in all, on 1.31 nm², which makes 0.76 of the added species per nm².", "definition": "A binding energy is the energy that takes one electron out of that atom's core shell, with the other electrons relaxed and the nuclei held, as in the main line of an X-ray photoelectron spectrum (XPS). It counts from the clean face's vacuum level, with the substrate's own lines held where they are on the clean face, as spectra are aligned in practice. A measured spectrum counts from the sample's Fermi level, and so lies several eV lower, so it's the distances between the lines here, the substrate's included, that compare with one. A shift is this line less the other, so that a positive one is a higher binding energy. Its initial-state part is the change in the depth of the shell's Kohn–Sham level without a hole, and its final-state part is the rest, which is negative where the hole is better screened. Satellites, multiplets and vibrations are left out.", "method": "Plane-wave PAW DFT in VASP 6.6.1, in r²SCAN, HSE06 and PBEsol, all on that one structure, with a cutoff of 450 eV, real-space projectors, Gaussian smearing of 0.05 eV, the Γ point, and the Coulomb kernel cut off across the vacuum. The PAW files are O, Hf_sv_GW, H and Si_GW. Each energy is the difference of two self-consistent total energies, with and without the hole (ΔSCF). The hole is spherical and has no spin, and the rest of the core is frozen. The runs have no spin. The electron leaves the slab. Our own classical correction turns the thin slab, with a hole in every cell, into a thick solid with one hole. It treats the hole as a charge in a layered dielectric (after Komsa and Pasquarello, Phys. Rev. Lett. 110, 095505, 2013), whose permittivity is the slab's own answer to a field in r²SCAN. With a hole the bands' fillings are held, with few or no empty bands, so VASP's warnings of too few bands and of their order are expected. The energy is minimised until a step gains under 3 meV, or for at most 16 steps (twice, if those still gain over 30), in PBEsol from the ground state's orbitals, and then in each other functional from the last one's. That aims at the state which grows out of the ground state, though where the hole pulls an empty level down, electrons can drift into it. Charges are Bader's, from critic2, and count the hole's own. They're only a rough guide to a shift, since a hole makes its atom's basin swell, and the border between two atoms of one element moves easily. So a species' gain of Bader electrons overstates what the hole draws from the slab, most of all where its atom is bonded to the surface. A bond here is a distance within about 0.4 Å of the sum of two covalent radii. For H that is 0.3 Å, so a line's fragment may be named without an H that bridges to the surface.", "scale": "The calculation gives only differences, so each functional is made to match one measured line of each element, which no shift depends on: Si 2p3/2 at 107.1 eV in SiH4 gas (our estimate from the 107.3 eV that Ozaki et al., 2016 give for Si 2p, which we take for the doublet's centre); O 1s at 539.9 eV in H2O gas (as given by Ozaki et al., 2016); Hf 4f7/2 at 14.2 eV from the Fermi level in hafnium (as given by the X-Ray Data Booklet), with HSE06 made to match r²SCAN on HfCl4 gas instead. ", "known_errors": "Our lab check was on OH, water and small molecules on oxides, half of them on TiO₂. r²SCAN missed 14 measured shifts between two lines of one element in one sample by 0.30 eV on average, or 11% of their mean size (HSE06 by 0.31 eV and PBEsol by 0.29 eV), and by 1.1 at most, and had the right sign in 14 of the 14 of 0.2 eV or more. It missed 4 distances between lines of unlike elements by 0.34 eV on average, or 0.16% (HSE06 by 0.26 eV and PBEsol by 0.53 eV), and by 0.5 at most. That met our own marks. It had no case like this one, with such a species on this sort of substrate, so these values' errors may be larger. A transition metal's own line in a compound is less sure: r²SCAN missed 6 measured shifts of Ti, Cr, Fe and Co between gases by 0.45 eV on average, or 18% (HSE06 by 0.30 eV). The scale of Hf is set in a metallic crystal, and carries over to other materials less well. On such scales r²SCAN's binding energies of gases were off from measurements by -0.1 to +0.1 eV for Sn, -1.2 to -0.3 eV for Ti, -1.1 to -0.3 eV for Cr, +0.3 to +0.4 eV for Fe and +0.2 to +0.9 eV for Co (at most 0.3%), and no other element was tested. A distance between such a line and another element's has that error too, and shifts between like compounds should be surer. On the molecules by which we chose the PAW files, r²SCAN's shifts differed on average from those of all-electron PySCF, whose whole core relaxes, by 0.18 eV for Si (7%; 6 molecules; 0.11 eV in the final-state part alone), 0.03 eV for O (2%; 8 molecules; 0.05 eV in the final-state part alone) and 0.04 eV for Hf (2%; 3 molecules; 0.25 eV in the final-state part alone). In tests on a few insulators and semiconductors, a line moved by 0.03 eV on average and 0.16 at most with the holes twice as far apart, at the same coverage (21 holes, in PBEsol); by 0.03 eV on average and 0.10 at most with a thicker slab (9 holes, in PBEsol); by 0.01 eV on average and 0.08 at most with a finer k-mesh (15 holes, in PBEsol); by 0.03 eV on average and 0.13 at most with a cutoff of 600 eV and exact projectors (9 holes, in r²SCAN). Between our thin slabs of one compound, the distance of the substrate's own lines from each other varies by up to about 0.4 eV (0.7 in SrTiO₃). No shift of a surface species from a free molecule was checked against measurements, and such a one also has the error of the face's vacuum level. The lines are for this coverage, and include the field of the species in the other cells. In three PBEsol tests outside metals, a quarter of the coverage moved a line by 0.14 to 0.37 eV, or 14 to 27% of the species' change to the vacuum level. A line also depends on its structure: bonds 0.02 Å shorter moved one molecule's Hf 4f by 0.22 eV.", "substrate": {"about": "Its own lines are of a hole on one atom near the clean slab's middle, which is only 5 Å under its outermost atoms, moved by their initial-state shifts to the mean of that element's atoms there.", "binding_energy_eV": {"Hf 4f7/2": {"r²SCAN": 20.85, "HSE06": 20.83, "PBEsol": 20.5}, "O 1s": {"r²SCAN": 534.74, "HSE06": 534.72, "PBEsol": 534.89}}, "standard_deviation_of_those_atoms'_levels_in_r²SCAN_eV": {"Hf": 0.04, "O": 0.27}, "electronic_permittivity_in_the_slab's_middle_in_r²SCAN": 4.5, "change_of_the_vacuum_level_from_the_clean_face's_in_r²SCAN_eV": 0.0}, "lines": [{"line": "Si 2p3/2", "atom": "Si1", "which_is": "Si in SiH3, bonded to 3 H, and to O of the surface", "atoms_like_it_with_itself": 1, "bond_lengths_ang": {"H": [1.48, 1.48, 1.51], "surface O": [1.62]}, "height_over_the_clean_face's_outermost_heavy_atom_ang": 0.8, "binding_energy_eV": {"r²SCAN": 106.11, "HSE06": 106.17, "PBEsol": 105.99}, "shifts": [{"from": "free SiH3(NiPr2)'s Si bonded to 3 H and N", "eV": {"r²SCAN": -0.3, "HSE06": -0.27, "PBEsol": -0.39}, "initial-state_part_in_r²SCAN_eV": 0.75, "final-state_part_in_r²SCAN_eV": -1.05}], "in_r²SCAN": {"bader_charge_without_and_with_the_hole_e": [2.79, 2.23], "species'_gain_of_bader_electrons_with_the_hole": 0.35, "correction_for_the_hole's_images_already_included_eV": 2.69}}, {"line": "O 1s", "atom": "O2", "which_is": "surface O bonded to Hf, and to Si of the species", "atoms_like_it_with_itself": 1, "bond_lengths_ang": {"Hf": [2.11], "species Si": [1.62]}, "hydrogen_bonds": ["accepted from O, 1.63 Å from the H"], "height_over_the_clean_face's_outermost_heavy_atom_ang": -0.3, "binding_energy_eV": {"r²SCAN": 535.64, "HSE06": 535.6, "PBEsol": 535.72}, "shifts": [{"from": "the substrate's own line", "eV": {"r²SCAN": 0.9, "HSE06": 0.87, "PBEsol": 0.83}, "initial-state_part_in_r²SCAN_eV": 0.2, "final-state_part_in_r²SCAN_eV": 0.7}], "in_r²SCAN": {"bader_charge_without_and_with_the_hole_e": [-1.51, -0.88], "correction_for_the_hole's_images_already_included_eV": 2.56}}, {"line": "Hf 4f7/2", "atom": "Hf3", "which_is": "surface Hf bonded to 6 O and H", "atoms_like_it_with_itself": 1, "bond_lengths_ang": {"O": [2.01, 2.04, 2.12, 2.17, 2.18, 2.19], "H": [2.27]}, "height_over_the_clean_face's_outermost_heavy_atom_ang": -2.0, "binding_energy_eV": {"r²SCAN": 21.11, "HSE06": 21.11, "PBEsol": 20.73}, "shifts": [{"from": "the substrate's own line", "eV": {"r²SCAN": 0.25, "HSE06": 0.28, "PBEsol": 0.23}, "initial-state_part_in_r²SCAN_eV": 0.16, "final-state_part_in_r²SCAN_eV": 0.09}], "in_r²SCAN": {"bader_charge_without_and_with_the_hole_e": [2.64, 2.77], "correction_for_the_hole's_images_already_included_eV": 2.35}}], "agreement_of_the_functionals": {"shifts_whose_sign_they_agree_on": 3, "shifts_whose_sign_they_disagree_on": 0, "their_mean_span": "0.08 eV, or 16% of the shifts' mean size"}, "clean_face's_top_atoms'_binding_energies_in_r²SCAN_eV": ["O bonded to 2 H and Hf, 0.0 Å deep: 537.98", "Hf bonded to 6 O, 2.1 Å deep: 21.13", "O bonded to H and Hf, 0.3 Å deep: 535.97", "O bonded to H and 2 Hf, 1.0 Å deep: 536.33", "Hf bonded to 7 O, 2.6 Å deep: 21.05", "O bonded to 3 Hf, 1.7 Å deep: 534.41", "O bonded to 4 Hf, 3.0 Å deep: 535.10", "O bonded to 3 Hf, 2.3 Å deep: 534.28"], "structure": {"about": "In Å, with z along the outward normal. The atoms with lines are numbered, and the rest of the species and the slab's nearest atoms follow.", "cell_ang": [[11.87, 0.0, 0.0], [-4.945, 11.033, 0.0], [0.0, 0.0, 24.0]], "atoms": ["Si1 0.00 0.00 0.00", "O2 -1.20 -0.22 -1.06", "Hf3 1.81 0.84 -2.75", "H 0.58 -1.25 0.55", "H -0.46 0.86 1.12", "H 1.17 0.77 -0.57", "H -2.70 0.37 -0.75", "O 2.83 -0.02 -4.26", "O 3.08 2.42 -2.96", "Hf -1.18 -0.68 -3.12", "O 0.06 0.88 -3.95", "O 3.50 -0.04 -1.72", "O 0.86 -1.11 -2.48", "O 0.68 2.67 -2.29", "H 2.26 -2.30 -0.54", "O -3.60 0.80 -0.78", "H 4.01 0.64 -1.24", "O 1.97 -3.20 -0.76", "O -3.12 -1.25 -2.78", "O -2.33 1.16 -3.21", "H -3.42 1.75 -0.74", "H -2.31 -3.23 -1.13", "Hf 4.56 -0.97 -3.38", "Hf 1.94 4.24 -2.95", "Hf -1.05 2.71 -3.40", "H 2.80 -3.77 -0.73"]}, "run_times": ["the ground state of a slab in VASP, in PBEsol and then r²SCAN and then HSE06, with its answer to a field (147 atoms): 3,310 s on 16 vCPUs (AMD EPYC).", "a core hole of a slab in VASP, in PBEsol and then r²SCAN and then HSE06, 3 runs (147 atoms): 2,407 to 3,835 s each on 16 vCPUs (AMD EPYC)."]}